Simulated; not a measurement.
{"formula": "MgCdS2", "space_group": "Pmn2_1", "property": "elastic stiffness", "method": {"name": "r²SCAN, from the stresses under strains of about 1% with the atoms relaxed, at 0 K", "program": "dft", "known_error": "In our tests of r²SCAN on semiconductors and insulators without moments, the bulk modulus was typically 6% from the measured one (167 crystals), and the shear modulus 4%, mostly too high (57)."}, "notes": ["The constants are the independent ones, in Voigt's notation, with x along a and y in the plane of a and b.", "The first three moduli are a polycrystal's, as Hill's means of Reuss's and Voigt's bounds, and they give the sound speeds and the Debye temperature. The hydrostatic bulk modulus is a single crystal's, in the limit of zero pressure. The minimum conductivity is Cahill's estimate of what vibrations alone would carry in the same solid fully disordered, at high temperature, and isn't the crystal's.", "An elastically stable crystal can still have unstable vibrations.", "The remaining notes are on the crystal's structure and ground state.", "The gap in r²SCAN is typically 20 to 30% too narrow, by our tests."], "caution": "Some of these results are doubtful; see the notes after them.", "values": {"bulk_modulus_GPa": 53.8, "shear_modulus_GPa": 19.7, "young_modulus_GPa": 52.6, "poisson_ratio": 0.34, "elastically_stable": true, "elastic_constants_GPa": {"C11": 103, "C12": 26.8, "C13": 30.1, "C22": 77.2, "C23": 41.3, "C33": 115, "C44": 27.9, "C55": 8.7, "C66": 11.6}, "density_g_per_cm3": 3.79, "hydrostatic_bulk_modulus_GPa": 52.9, "bulk_modulus_bounds_GPa": [52.9, 54.6], "shear_modulus_bounds_GPa": [16.6, 22.7], "universal_anisotropy_index": 1.9, "bulk_over_shear_modulus": 2.74, "young_moduli_along_x_y_z_GPa": [90.8, 59.7, 90.0], "linear_compressibilities_along_x_y_z_per_TPa": [6.32, 8.65, 3.94], "longitudinal_sound_speed_km_per_s": 4.6, "transverse_sound_speed_km_per_s": 2.28, "mean_sound_speed_km_per_s": 2.56, "debye_temperature_K": 272, "minimum_lattice_thermal_conductivity_W_per_m_K": 0.65}, "structure": {"cell": {"a": 3.721, "b": 7.253, "c": 6.53}, "sites": [["Mg", "2a", 0, 0.154, 0], ["Cd", "2a", 0, 0.618, 0.0509], ["S", "2a", 0, 0.6169, 0.6643], ["S", "2a", 0, 0.9059, 0.253]], "relaxed_in": "r²SCAN", "starting_structure": "a calculated one from the Alexandria database"}, "ground_state": {"method": "r²SCAN", "program": "dft", "energy_above_hull_meV_per_atom": 89, "magnetic_order": "none"}, "notes_on_the_results": {"notes": ["The crystal is so anisotropic that its polycrystal's shear modulus, and what follows from that, is only a rough guide.", "The remaining notes are on the crystal's structure and ground state.", "Another structure of this formula, one built by analogy in space group P-4m2, lies 71 meV per atom below the crystal."]}, "run_times": {"this_property": ["r²SCAN relaxation in a fixed cell for the elastic constants, 6 runs (8 atoms, 108 k-points): from 9 s to 33 s (both of those: 5 steps) on 16 vCPUs (Intel Xeon), summing to 1.8 min.", "r²SCAN relaxation in a fixed cell for the elastic constants (8 atoms, 108 k-points, 3 steps): 26 s on 4 vCPUs (Intel Xeon).", "Together these used 31 vCPU-minutes."]}}